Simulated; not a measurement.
{"formula": "(NH4)2CuCl4·2H2O", "space_group": "P4_2/mnm", "property": "phonon spectrum", "method": {"name": "harmonic phonons by finite displacements in r²SCAN+rVV10", "program": "Our DFT code for the forces and phonopy 4.13 for the interpolation, with our own scripts for the force constants and sums", "known_error": "In our tests of r²SCAN, 11 of 136 crystals with a measured structure had an imaginary mode, and in 7 crystals whose lowest mode was at 20i to 73i cm⁻¹, VASP's lay within 9 cm⁻¹ of it."}, "notes": ["The force constants are from frozen waves at 6 distinct wavevectors, on a superlattice that is at least 14 Å across.", "The LO–TO splitting is from Born charges and ε∞ found by perturbation theory in our DFT code with PBEsol+U, on the crystal as relaxed in PBEsol+U, with a U of 7 eV on Cu, so the longitudinal modes and the highest frequency are less sure than the rest.", "The optical frequencies at Γ are without the shift of the longitudinal modes.", "The zone's boundary is listed only where a wave doubles the cell.", "The low modes, which move whole molecules or free atoms against one another, weren't tested against measurement.", "The dispersion's lines are in the reciprocal axes of the conventional cell, and run from Γ up to the wave that doubles the primitive cell. A point with * is interpolated, which is least sure for the lowest branches, and can make a real mode imaginary. At ζ = 0 the longitudinal modes have their shift for that direction. Only the lowest and the highest modes are listed, and … stands for the rest.", "A negative frequency is an imaginary one.", "The remaining notes are on the crystal's structure and ground state.", "r²SCAN binds monovalent Cu in oxides too weakly against divalent Cu and the metal, by about 0.1 eV for each Cu atom in our test against measurement. So it makes Cu₂O unstable against CuO and Cu, though the real one is stable. r²SCAN binds monovalent Cu in halides too weakly against divalent Cu and the metal, by 0.3 to 0.5 eV for each Cu atom in our tests against measurement. So it makes the real CuCl, CuBr and CuI unstable, and halides with less Cu too stable.", "Without a U, the gap in r²SCAN+rVV10 of a compound with moments on an open d shell can be several times too narrow.", "r²SCAN+rVV10 can choose the wrong magnetic order, or give one to a crystal that really has none."], "caution": "Some of these results are doubtful; see the notes after them.", "values": {"has_imaginary_modes": true, "most_imaginary_frequency_cm-1": -37, "most_imaginary_at": "Γ", "highest_frequency_cm-1": 3392, "optical_frequencies_at_gamma_cm-1": [-37, -37, -26, -26, 60, 60, 83, 98, 98, 101, 101, 104, 104, 118, 122, 122, 132, 132, 134, 138, 142, 151, 151, 153, 153, 160, 160, 166, 173, 178, 178, 180, 192, 192, 204, 210, 210, 211, 226, 232, 235, 252, 252, 278, 278, 278, 281, 281, 285, 285, 285, 297, 297, 297, 298, 316, 316, 333, 333, 419, 427, 490, 490, 519, 519, 564, 564, 627, 637, 641, 642, 743, 743, 785, 785, 1431, 1433, 1433, 1433, 1437, 1437, 1442, 1442, 1449, 1462, 1462, 1476, 1602, 1603, 1638, 1639, 1683, 1687, 1693, 1700, 1701, 1704, 1713, 1729, 3244, 3249, 3264, 3266, 3266, 3268, 3268, 3268, 3297, 3313, 3319, 3320, 3321, 3321, 3322, 3322, 3330, 3332, 3332, 3333, 3333, 3373, 3373, 3381], "highest_longitudinal_frequency_at_gamma_cm-1": 3388, "frequencies_at_zone_boundary_cm-1": {"Z": [-30, -30, 29, 29, 48, 48, 60, 60, 76, 76, 88, 88, 99, 99, 100, 100, 104, 104, 131, 131, 138, 138, 139, 139, 145, 145, 156, 156, 166, 166, 177, 177, 183, 183, 187, 187, 203, 203, 206, 206, 222, 222, 245, 245, 261, 261, 270, 270, 285, 285, 288, 288, 291, 291, 292, 292, 295, 295, 312, 312, 327, 327, 421, 421, 492, 492, 531, 531, 552, 552, 631, 631, 642, 642, 759, 759, 770, 770, 1438, 1438, 1440, 1440, 1440, 1440, 1441, 1441, 1456, 1456, 1457, 1457, 1609, 1609, 1632, 1632, 1696, 1696, 1698, 1698, 1702, 1702, 1709, 1709, 3264, 3264, 3266, 3266, 3269, 3269, 3270, 3270, 3303, 3303, 3321, 3321, 3323, 3323, 3325, 3325, 3332, 3332, 3332, 3332, 3372, 3372, 3373, 3373], "R": [-28, -28, 34, 34, 58, 58, 62, 62, 81, 81, 84, 84, 95, 95, 106, 106, 119, 119, 119, 119, 135, 135, 138, 138, 147, 147, 150, 150, 177, 177, 181, 181, 186, 186, 200, 200, 206, 206, 209, 209, 211, 211, 222, 222, 262, 262, 271, 271, 286, 286, 288, 288, 289, 289, 290, 290, 300, 300, 318, 318, 320, 320, 421, 421, 492, 492, 532, 532, 558, 558, 634, 634, 638, 638, 760, 760, 770, 770, 1439, 1439, 1440, 1440, 1440, 1440, 1442, 1442, 1456, 1456, 1456, 1456, 1609, 1609, 1632, 1632, 1698, 1698, 1698, 1698, 1703, 1703, 1703, 1703, 3264, 3264, 3266, 3266, 3267, 3267, 3269, 3269, 3289, 3289, 3321, 3321, 3321, 3321, 3328, 3328, 3328, 3328, 3339, 3339, 3363, 3363, 3382, 3382], "M": [-15, -15, 30, 30, 56, 56, 58, 58, 69, 69, 85, 85, 105, 105, 112, 112, 123, 123, 128, 128, 130, 130, 131, 131, 142, 142, 159, 159, 159, 159, 171, 171, 184, 184, 200, 200, 203, 203, 205, 205, 224, 224, 237, 237, 250, 250, 279, 279, 280, 280, 281, 281, 286, 286, 294, 294, 299, 299, 315, 315, 332, 332, 424, 424, 490, 490, 521, 521, 567, 567, 632, 632, 639, 639, 743, 743, 785, 785, 1432, 1432, 1435, 1435, 1436, 1436, 1442, 1442, 1464, 1464, 1467, 1467, 1604, 1604, 1640, 1640, 1683, 1683, 1695, 1695, 1699, 1699, 1720, 1720, 3247, 3247, 3264, 3264, 3268, 3268, 3269, 3269, 3297, 3297, 3321, 3321, 3323, 3323, 3325, 3325, 3332, 3332, 3339, 3339, 3353, 3353, 3387, 3387], "A": [16, 16, 44, 44, 52, 52, 66, 66, 78, 78, 79, 79, 100, 100, 100, 100, 114, 114, 121, 121, 127, 127, 143, 143, 151, 151, 165, 165, 176, 176, 185, 185, 197, 197, 199, 199, 199, 199, 201, 201, 210, 210, 225, 225, 262, 262, 268, 268, 285, 285, 286, 286, 289, 289, 292, 292, 296, 296, 311, 311, 327, 327, 421, 421, 492, 492, 534, 534, 554, 554, 632, 632, 638, 638, 760, 760, 768, 768, 1438, 1438, 1440, 1440, 1441, 1441, 1443, 1443, 1450, 1450, 1460, 1460, 1610, 1610, 1634, 1634, 1696, 1696, 1696, 1696, 1701, 1701, 1703, 1703, 3260, 3260, 3264, 3264, 3268, 3268, 3270, 3270, 3292, 3292, 3319, 3319, 3321, 3321, 3322, 3322, 3332, 3332, 3340, 3340, 3353, 3353, 3386, 3386], "X": [27, 27, 34, 34, 51, 51, 61, 61, 62, 62, 101, 101, 103, 103, 110, 110, 119, 119, 124, 124, 124, 124, 139, 139, 139, 139, 154, 154, 161, 161, 169, 169, 179, 179, 197, 197, 197, 197, 222, 222, 224, 224, 229, 229, 251, 251, 280, 280, 281, 281, 284, 284, 285, 285, 295, 295, 304, 304, 324, 324, 325, 325, 423, 423, 490, 490, 520, 520, 574, 574, 632, 632, 640, 640, 743, 743, 785, 785, 1432, 1432, 1435, 1435, 1436, 1436, 1446, 1446, 1456, 1456, 1470, 1470, 1603, 1603, 1639, 1639, 1684, 1684, 1696, 1696, 1700, 1700, 1720, 1720, 3247, 3247, 3264, 3264, 3268, 3268, 3268, 3268, 3297, 3297, 3320, 3320, 3322, 3322, 3327, 3327, 3331, 3331, 3338, 3338, 3365, 3365, 3384, 3384]}, "dispersion_cm-1": {"(ζ, 0, 0)": {"ζ = 0": [-37, -26, -26, 0, 0, 0, 30, 59, 67, 83, 98, 98, 101, 103, 104, 104, 118, 122, 123, 132, 132, "…", 3333, 3369, 3373, 3381, 3388], "ζ = 1/4*": [-22, -9, 8, 29, 33, 34, 50, 60, 63, 77, 95, 99, 100, 103, 108, "…", 3337, 3368, 3369, 3382, 3386], "ζ = 1/2": [27, 27, 34, 34, 51, 51, 61, 61, 62, 62, 101, 101, 103, 103, 110, 110, 119, 119, 124, 124, 124, 124, 139, 139, 139, 139, 154, 154, 161, 161, "…", 3327, 3327, 3331, 3331, 3338, 3338, 3365, 3365, 3384, 3384]}, "(ζ, ζ, 0)": {"ζ = 0": [-37, -26, -26, 0, 0, 0, 30, 59, 67, 83, 98, 98, 101, 103, 104, 104, 118, 122, 123, 132, 132, "…", 3333, 3369, 3373, 3381, 3388], "ζ = 1/4*": [-32, 14, 25, 31, 43, 46, 56, 57, 70, 76, 91, 99, 102, 103, 108, 108, "…", 3337, 3360, 3363, 3382, 3392], "ζ = 1/2": [-15, -15, 30, 30, 56, 56, 58, 58, 69, 69, 85, 85, 105, 105, 112, 112, 123, 123, 128, 128, 130, 130, 131, 131, 143, 143, 159, 159, 159, 159, "…", 3325, 3325, 3332, 3332, 3339, 3339, 3353, 3353, 3387, 3387]}, "(0, 0, ζ)": {"ζ = 0": [-37, -37, -26, -26, 0, 0, 0, 59, 59, 83, 98, 98, 101, 101, 103, 104, 118, 122, 122, 132, 132, 134, 138, 144, "…", 3332, 3332, 3333, 3333, 3373, 3373, 3373, 3381], "ζ = 1/4*": [-33, -33, -11, -11, 31, 31, 52, 60, 60, 89, 89, 90, 100, 100, 104, 104, 111, 111, 124, 130, 135, 137, 137, "…", 3332, 3332, 3333, 3333, 3372, 3372, 3372, 3378], "ζ = 1/2": [-30, -30, 29, 29, 48, 48, 60, 60, 76, 76, 88, 88, 99, 99, 100, 100, 104, 104, 131, 131, 137, 137, 139, 139, 145, 145, 156, 156, 166, 166, "…", 3323, 3323, 3325, 3325, 3332, 3332, 3332, 3332, 3372, 3372, 3373, 3373]}}, "density_of_states": {"bin_width_cm-1": 200, "percent_of_modes": [27, 20, 6, 6, 0, 0, 0, 10, 10, 0, 0, 0, 0, 0, 0, 0, 19], "percent_imaginary": 1.3}, "mean_frequency_cm-1": null, "zero_point_energy_meV_per_atom": null, "vibrational_entropy_J_per_K_mol_atoms": null, "isochoric_heat_capacity_J_per_K_mol_atoms": null}, "structure": {"cell": {"a": 7.432, "c": 7.836}, "sites": [["N", "4d", 0, 0.5, 0.25], ["H", "8j", 0.0762, 0.0762, 0.3204], ["H", "16k", 0.075, 0.4154, 0.1746], ["Cu", "2a", 0, 0, 0], ["O", "4e", 0, 0, 0.2469], ["Cl", "4f", 0.218, 0.218, 0], ["Cl", "4g", 0.2775, 0.7225, 0]], "relaxed_in": "r²SCAN+rVV10", "starting_structure": "a calculated one from the Materials Project"}, "ground_state": {"method": "r²SCAN+rVV10", "program": "our DFT code", "energy_above_hull_meV_per_atom": 6, "magnetic_order": "ferromagnetic"}, "notes_on_the_results": {"notes": ["There are imaginary modes at 4 of the 6 wavevectors that were calculated. The lowest calculated mode is 37i cm⁻¹ at Γ. It has 50% of its kinetic energy on O and 31% on Cl, and moves the atoms mostly perpendicular to c. O moves furthest. So the crystal would distort at 0 K, unless zero-point motion prevents it. Heat can make such a structure stable, which harmonic phonons can't show.", "The sums over the modes don't count as values, since they need every mode to be real. With every imaginary mode, which is 1.3% of all, taken as a real one of the same size, the sums over the zone give a mean frequency of 1092 cm⁻¹, a zero-point energy of 203.1 meV per atom, and at 298 K an entropy of 17.6 and a heat capacity of 13.2 J/(K·mol of atoms). The lowest gap in the spectrum runs from 262 to 268 cm⁻¹.", "The forces are those of its calculated ferromagnetic order at 0 K.", "The remaining notes are on the crystal's structure and ground state.", "The crystal lies 6 meV per atom above another structure of this formula, one from the Materials Project in space group Pm."]}, "run_times": {"this_property": ["Our DFT code, r²SCAN+rVV10 single point, 84 runs (spin-polarised): from 21 s (42 atoms, 64 k-points) to 2.8 min (84 atoms, 32 k-points) on 16 vCPUs, summing to 2.0 h.", "Our DFT code, PBEsol+U single point, 2 runs (42 atoms, 3×3×3 k-mesh, spin-polarised): 16 s each on 4 vCPUs (Intel Xeon).", "Our DFT code, PBEsol+U search for the lowest filling of the orbitals (42 atoms, 8 k-points, spin-polarised, light settings): 46 s on 4 vCPUs (Intel Xeon).", "Our DFT code, PBEsol+U relaxation, 2 runs (42 atoms, spin-polarised): 17 s (5×5×5 k-mesh, 2 steps) and 18 s (3×3×3 k-mesh, 9 steps) on 16 vCPUs (Intel Xeon).", "Our DFT code, PBEsol+U single point with band energies, 2 runs (42 atoms, 5×5×5 k-mesh, spin-polarised): 18 s (bands at 25 k-points) and 26 s (bands at 9 k-points) on 16 vCPUs (Intel Xeon).", "Our DFT code, PBEsol+U DFPT permittivity and Born charges with their ground state (42 atoms, 36 k-points, further k-points of its own for the field's response, spin-polarised): 68 s on 16 vCPUs (Intel Xeon).", "phonopy, phonon spectrum and thermal properties from given force constants (42 atoms): 9 s on 4 vCPUs (AMD EPYC).", "phonopy, phonon density of states from given force constants (42 atoms): 4 s on 4 vCPUs (AMD EPYC).", "phonopy, phonon dispersion from given force constants (42 atoms): 2 s on 4 vCPUs (AMD EPYC).", "Together these used 32 vCPU-hours."]}}